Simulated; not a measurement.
{"formula": "UAs2", "space_group": "P2_1/m", "property": "relaxed structure and ground state", "method": {"name": "B3LYP", "program": "dft", "in_general": "The crystal is relaxed with density functional theory in a plane-wave PAW code, using B3LYP, a hybrid functional that was fitted to molecules, with a fifth of exact exchange, with spin. DFT starts from a learned potential's guess (PET-MAD or PET-OMat) where that lies near the starting structure, and from the starting structure too where the guess goes far. A few collinear magnetic orders are tried wherever a moment survives, and the relaxation keeps the starting symmetry unless such an order lowers it. All this is at 0 K, for perfectly ordered crystals, without zero-point energy, spin–orbit coupling, a Hubbard U or long-range dispersion forces. Here r²SCAN relaxes each crystal first and searches its magnetic orders. B3LYP then relaxes it again on a coarser k-mesh, and its energy is corrected to the usual mesh by the change that r²SCAN shows between the two. In HSE06, where we tested it, that leaves an error of about 2 meV per atom in an insulator, and up to 20 in a metal. Where both functionals give a crystal no moments and a gap of over 0.15 eV, and r²SCAN shows that the coarser mesh displaces its structure, that is corrected in the same way.", "caveats": ["Elemental U has several states of the f electrons in B3LYP, and we haven't checked that the lowest is found. So a formation energy is less sure than usual.", "The moments on uranium are the spins alone, without the orbital moment, which opposes the spin and is usually as large or larger. The real moments on uranium, and their order, may be quite different, and in many such metals they vanish."]}, "notes": ["The moments on uranium are the spins alone, without the orbital moment, which opposes the spin and is usually as large or larger. The real moments on uranium, and their order, may be quite different, and in many such metals they vanish.", "Uranium has no stable isotope, so this crystal is radioactive.", "B3LYP began from r²SCAN's result, and ran on a coarser k-mesh. Its energy is corrected to the usual mesh by the change that r²SCAN shows between the two, which in a metal leaves it uncertain by 5 to 20 meV per atom.", "Elemental U has several states of the f electrons in B3LYP, and we haven't checked that the lowest is found. So a formation energy is less sure than usual."], "caution": "Some of these results are doubtful; see the notes after them.", "values": {"volume_Å3_per_atom": 23.76, "density_g_per_cm3": 9.04, "formation_energy_eV_per_atom": -1.063, "band_gap_eV": 0.0, "magnetic_order": "antiferromagnetic", "net_spin_moment_μB_per_formula_unit": 0.0, "largest_atomic_spin_moment_μB": 2.04}, "structure": {"cell": {"a": 4.111, "b": 3.984, "c": 8.703, "beta": 90.88}, "sites": [["U", "2e", 0.2412, 0.25, 0.2892], ["As", "2e", 0.2513, 0.25, 0.6346], ["As", "2e", 0.701, 0.25, 0.0013]], "relaxed_in": "B3LYP", "starting_structure": "a measured one from the Crystallography Open Database", "before_relaxation": {"space_group": "P4/nmm", "origin_choice": 2, "cell": {"a": 3.954, "c": 8.116}, "sites": [["U", "2c", 0.25, 0.25, 0.2827], ["As", "2a", 0.75, 0.25, 0], ["As", "2c", 0.25, 0.25, 0.641]]}}, "measured": ["Measured at an unlisted temperature, in space group P4/nmm: a = 3.954 Å and c = 8.116 Å (Journal de Physique (Paris) 26, 561, 1965; COD 1541347). The relaxed volume is 12.3% larger. The relaxed crystal is less symmetric than the measured one: its cell's shape differs by strains of up to 3.3%, and its atoms are displaced by up to 0.19 Å."], "notes_on_the_results": {"notes": ["Relaxed UAs₂: space group P2_1/m, 6 atoms in the primitive cell, 23.76 Å³ per atom, 9.04 g/cm³", "The crystal began in space group P4/nmm with 6 atoms in the primitive cell, and lost some of that symmetry.", "Neighbours: U has 9 As at 2.92 to 3.32 Å. As1 has 5 U (2 at 2.92, 2 at 2.95 and 1 at 3.01 Å). As2 has 2 As at 2.59 Å (101° apart) and 4 U (1 at 3.16, 2 at 3.23 and 1 at 3.32 Å). The shortest U–U distance is 3.98 Å.", "Formation energy: −1.063 eV per atom, from α-U (space group Cmcm) and grey As (space group R-3m).", "Magnetism: antiferromagnetic, with no net moment. Spins are parallel out to 3.98 Å, and opposed in all of the U–U pairs at 4.11 Å and in half at 4.65 Å. The spins form (100) layers 2.1 Å apart, two up and two down. The moments within atomic spheres, whose radii are about 0.4 of each atom's shortest bond and so grow with it, are U ±2.04 μB. This order is the lowest that a search in r²SCAN found from seven collinear starts. In r²SCAN itself, the best order with opposed spins lies 52 meV per U below parallel spins.", "A second start, with a U on the open shells, didn't converge in at least one of the states that were compared. So a lower state may have been missed, which can lie 0.2 eV per atom below this one.", "r²SCAN had relaxed the crystal to 21.90 Å³ per atom.", "Band gap (B3LYP): none, so it is a metal."]}, "run_times": {"this_calculation": ["r²SCAN single point, 13 runs: from 16 s (6 atoms, 64 k-points, spin-polarised) to 3.9 min (12 atoms, 64 k-points, spin-polarised) on 4 vCPUs, summing to 15 min.", "r²SCAN single point, 8 runs (12 atoms, spin-polarised): from 26 s (192 k-points, light settings) to 6.8 min (288 k-points) on 16 vCPUs, summing to 22 min.", "r²SCAN relaxation, 4 runs (spin-polarised): from 48 s (6 atoms, 294 k-points, 8 steps) to 26 min (12 atoms, 168 k-points, 12 steps) on 16 vCPUs (AMD EPYC), summing to 35 min.", "r²SCAN relaxation, with its SCF unconverged (12 atoms, 168 k-points, spin-polarised): 2.5 min on 16 vCPUs (AMD EPYC).", "B3LYP single point, 3 runs (12 atoms, 64 k-points, spin-polarised): 33 to 49 min each on 16 vCPUs, summing to 2.1 h.", "PBEsol+U single point, 4 runs (12 atoms, 12 k-points, spin-polarised): 14 to 33 s each on 4 vCPUs (AMD EPYC), summing to 91 s.", "PBEsol+U search for the lowest filling of the orbitals, 2 runs (12 atoms, 12 k-points, spin-polarised, light settings): 66 s to 7.1 min each on 4 vCPUs (AMD EPYC).", "B3LYP single point, with its SCF unconverged, 2 runs (12 atoms, 64 k-points, spin-polarised): 5.8 to 6.2 min each on 16 vCPUs.", "B3LYP relaxation, 2 runs (12 atoms, 64 k-points, spin-polarised): 52 min (6 steps) and 4.2 h (11 steps) on 16 vCPUs (AMD EPYC).", "Together these used 136 vCPU-hours."]}}